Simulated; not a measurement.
{"defect": "a vacancy of O", "place": "4.1 Å into the amorphous Al₂O₃ from interface 1, amorphous ZrO₂ under amorphous Al₂O₃", "stack": "amorphous ZrO₂ on amorphous Al₂O₃", "series": ["the O vacancy in a stack of amorphous ZrO₂ on amorphous Al₂O₃, by its depth at interface 1, amorphous ZrO₂ under amorphous Al₂O₃"], "model": "The clean cell has 250 atoms and is 11.0 × 11.0 Å in the plane. It repeats 12 Å of amorphous ZrO₂ and 11 Å of amorphous Al₂O₃, with no vacuum. The periodic stack has 12 Å of amorphous ZrO₂ and 11 Å of amorphous Al₂O₃, with two abrupt interfaces and no hydrogen. Both glasses were melted and quenched together, with walls to keep their cations from mixing, on the learned potential NEP89, and then annealed on the learned potential PET-MAD, while a restraint kept the layers from polarising along the normal. This one was chosen from 8 that r²SCAN relaxed, by their energies, gaps, built-in fields and odd coordinations. It was made with Hf, of which Zr then replaced all. r²SCAN aged it by keeping whichever of 294 local disturbances lowered it, and relaxed its atoms and its period at a fixed area. The glass rearranged a little on that replacement, with atoms moving by up to 1.3 Å. It is one model of many possible local structures.", "method": "Plane-wave PAW DFT in our DFT code, with waves that fade out about a cutoff of 510 eV and end at 561, the one k-point (¼, ¼, ¼) and 0.01 eV of Gaussian smearing. The meta-GGA r²SCAN and the screened hybrid HSE06 each relaxed all the atoms, at a fixed lattice. The learned potential PET-MAD, which knows no charge, relaxed 128 starts near this site and proposed 15 forms. Rough neutral single points, and then the relaxed states' orbitals, suggested which charges could be stable with the Fermi level between about -0.2 and 5.5 eV on HSE06's scale below. No charge past ±4 was tried, nor past ±2 in a cell that differs from the clean one only by an O atom or an added H. r²SCAN relaxed the likeliest forms, and some that were built by rule, with the charge +2, +1 or 0. In each charge that it held, it also relaxed any new form among the lowest two that another learned potential found from those forms and 32 or more distortions. That search had two rounds, whose starts and forms are counted together, repeats included. The second had more and other distortions, and handed up to twice as many forms to r²SCAN. HSE06 relaxed the lowest of them and further starts, with the charge +2, +1 or 0. Each charge's lowest state was then solved again, in every functional, with a free spin and a search for lower electronic states. A charge counts only if it stays at the defect. Its periodic images are removed by this study's own solution of Komsa and Pasquarello's model, with a Gaussian charge and a fitted dipole between layers of calculated permittivity, lined up at the far atoms. As a check, HSE06 relaxed each state again in a cell of twice the area, without that search. A layer's band edges are calculated apart, in the same functional on a k-mesh, and lined up by the potential at its inner atoms. They are the bulk material's, and lack a thin layer's confinement, though a monolayer's are those of the lone sheet. A crystal's have r²SCAN's shift from spin–orbit coupling, which nothing else has, and a glass's lie in the tails of its bands. No energy has vibrations or temperature.", "known_errors": "Against 10 measured levels of dangling bonds at Si and SiC under SiO₂, HSE06 was 0.58 eV off on average (28% of the gap). That failed our check, as it did no better between like cases than predicting no change. On Si its +1/0 levels were on average 0.31 eV too low (28%), and its 0/−1 levels 0.13 eV too high (12%). On SiC those of a C adatom over a second-layer C, which may not be the measured centre, were 2.01 eV too high (62%). Against 46 measured levels of main-group defects in bulk crystals, placed in the middle of such stacks' channels, HSE06 gave a value for 43, and was 0.13 eV off on average (7% of the gap). That missed our marks, but beat predicting no change between like cases. Against 24 measured levels of transition metals placed likewise, HSE06 was 0.18 eV off on average (13% of the gap). That passed our check. Against 9 measured levels in insulators, which are less surely assigned, HSE06 gave a value for 7, and was 0.54 eV off on average (8% of the insulator's calculated gap), mostly too low. That missed our marks, but beat predicting no change between like cases. Against 36 measured valence offsets at insulators, HSE06 was 0.73 eV off on average (36% of their size), mostly too low. That missed our marks, but beat predicting no change between like cases. HSE06's isotropic hyperfine couplings were a median of 22% from 9 measured ones. That missed our marks, but beat predicting no change between like cases. A 4×4 k-mesh moved r²SCAN's formation energies of seven defects by up to 0.03 eV (about 1%) in a stack on Si that is 12 Å wide, and a Si vacancy's by 0.18 eV (about 5%) in one of 11 Å. The search for forms had one round unless the method says two, and it can miss a lower one, above all in a glass. After one round, a harder search put some charge over 0.1 eV lower in r²SCAN in 18 of 70 random defects, by 0.55 eV on average (19% of those formation energies) and up to 1.3. After two, a third round did so in 8 of 50 others, by 0.47 eV on average (23% of those formation energies) and up to 1.0. A state with fewer than two unpaired electrons had our DFT code's light search for lower electronic states, and its standard one lowered none of 180 such states. In 139 defects, VASP's r²SCAN levels on the same structures differed by 0.02 eV on average (0.8% of the first layer's HSE06 gap).", "notes": ["In r²SCAN charge +2 lies 1.92 eV lower, by its relaxation alone, once the defect has moved to a site nearby, which isn't counted here.", "In HSE06 these atoms have left their sites in the clean stack, by up to 1.5 Å: in charge +1 and 0, Al159. The energies and levels of such a charge include that rearrangement.", "In charge 0 the atoms ended in different forms in HSE06 and r²SCAN, so part of their difference is one of structure.", "In HSE06's charge +1 and 0 the stack has rebonded well beyond the defect, and an atom over 5 Å away has moved by over 1 Å. Its energy and levels include that rearrangement.", "In HSE06's charge +1 and 0 the atoms that have moved or rebonded reach nearly or right across the cell, so that form may need its own periodic images. ", "No vacancy was annealed. An ionic glass can close up around an ionised one, so charge +2 may reach lower forms, which would raise its levels. In two bulk cells of amorphous IGZO, anneals gained 0.5 to 0.9 eV, though much of that may have been the glass's own ageing.", "A level within about 1 eV of an edge of amorphous Al₂O₃ may be that of a carrier which the glass traps by itself, beside the defect.", "In HSE06 the valence band of amorphous Al₂O₃ reaches into the gap of amorphous ZrO₂, to 0.09 eV, so a level or a Fermi level under that lies in that band."], "conventions": "Edges, levels and orbitals count from each functional's own valence edge of amorphous ZrO₂, where that layer comes nearest to the defect. A formation energy has the Fermi level there, and exchanges atoms with O₂ molecules. Atoms keep their numbers in the clean stack. The near atoms' places count from the defect's centre, with z across the layers. Each is at its periodic image nearest that, so a bond may cross the cell's edge. An IAO charge is an atom's charge in our DFT code's intrinsic atomic orbitals. A distortion includes any shift of whole layers against each other, which so small a cell can exaggerate.", "the_site_in_the_clean_stack_in_HSE06": {"atoms": [{"atom": "O205", "bonds_angstrom": ["Al 1.808", "Al 1.819", "Al 1.865"], "bond_angles_degrees": [95.0, 117.5, 134.8], "iao_charge": -0.89}], "distances_between_its_neighbours_angstrom": [2.71, 3.15, 3.35]}, "band_edges_eV": {"HSE06": {"amorphous ZrO₂": {"valence": 0.0, "conduction": 5.06}, "amorphous Al₂O₃": {"valence": 0.09, "conduction": 5.53}}, "HISS": {"amorphous ZrO₂": {"valence": 0.0, "conduction": 5.85}, "amorphous Al₂O₃": {"valence": 0.01, "conduction": 6.52}}, "TASK": {"amorphous ZrO₂": {"valence": 0.0, "conduction": 4.67}, "amorphous Al₂O₃": {"valence": 0.17, "conduction": 6.29}}, "r²SCAN": {"amorphous ZrO₂": {"valence": 0.0, "conduction": 3.99}, "amorphous Al₂O₃": {"valence": 0.19, "conduction": 4.56}}}, "lowest held charges as the Fermi level rises through the gap of amorphous ZrO₂": {"HSE06": ["+2", "+1", "0"], "HISS": ["+2", "+1", "0"], "TASK": ["+2", "+1", "0"], "r²SCAN": ["+2", "+1", "0"]}, "charge_transition_levels": [{"charges": "+2/+1", "eV": {"HSE06": 4.17, "HISS": 4.88, "TASK": 3.76, "r²SCAN": 3.27}, "against amorphous ZrO₂": {"in the gap": ["HSE06", "HISS", "TASK", "r²SCAN"]}, "in_HSE06": {"both_charges_can_be_the_lowest": true, "mass_weighted_distortion_angstrom_root_u": 21.5, "note": "The two charges differ in their bonds, so the distortion and any relaxation energy include that rebonding, which may have a barrier.", "from the edges of amorphous ZrO₂, eV": {"over_valence": 4.17, "under_conduction": 0.89}, "from the edges of amorphous Al₂O₃, eV": {"over_valence": 4.08, "under_conduction": 1.35}, "at the fixed atoms of charge +1": {"vertical_level_eV": 2.31, "relaxation_energy_eV": 1.87}}}, {"charges": "+1/0", "eV": {"HSE06": 4.33, "HISS": 5.01, "TASK": 3.93, "r²SCAN": 3.62}, "against amorphous ZrO₂": {"in the gap": ["HSE06", "HISS", "TASK", "r²SCAN"]}, "in_HSE06": {"both_charges_can_be_the_lowest": true, "mass_weighted_distortion_angstrom_root_u": 7.8, "note": "The two charges differ in their bonds, so the distortion and any relaxation energy include that rebonding, which may have a barrier.", "from the edges of amorphous ZrO₂, eV": {"over_valence": 4.33, "under_conduction": 0.73}, "from the edges of amorphous Al₂O₃, eV": {"over_valence": 4.24, "under_conduction": 1.2}, "at the fixed atoms of charge 0": {"vertical_level_eV": 2.32, "relaxation_energy_eV": 2.01}}}], "U = E(q+1) + E(q−1) − 2E(q), in eV, by q": {"+1": {"HSE06": 0.16, "HISS": 0.13, "TASK": 0.16, "r²SCAN": 0.35}}, "charge_states": [{"charge": "+2", "formation_energy_eV": {"HSE06": -1.81, "HISS": -2.62, "r²SCAN": 0.09}, "in_HSE06": {"net_spin_moment_mu_B": 0, "atoms": [{"atom": "Al138", "bonds_angstrom": {"O76": 1.719, "O224": 1.762, "O67": 1.774, "O223": 1.848}, "bond_angles_degrees": [92.1, 102.3, 106.7, 107.9, 115.3, 126.9], "iao_charge": 1.35, "iao_charge_in_the_clean_stack": 1.32}, {"atom": "Al159", "bonds_angstrom": {"O245": 1.834, "O188": 1.841, "O208": 1.844, "O224": 1.847, "O95": 1.926}, "iao_charge": 1.31, "iao_charge_in_the_clean_stack": 1.3}, {"atom": "Al169", "bonds_angstrom": {"O76": 1.685, "O218": 1.786, "O107": 1.811, "O196": 1.94}, "bond_angles_degrees": [82.8, 94.4, 109.3, 114.6, 121.2, 126.6], "iao_charge": 1.36, "iao_charge_in_the_clean_stack": 1.37}, {"atom": "Zr4", "bonds_angstrom": {"O41": 2.02, "O77": 2.029, "O54": 2.095, "O250": 2.119, "O53": 2.214, "O246": 2.239}, "iao_charge": 1.61, "iao_charge_in_the_clean_stack": 1.61}, {"atom": "O114", "bonds_angstrom": {"Zr21": 2.124, "Zr1": 2.157, "Zr7": 2.3}, "bond_angles_degrees": [94.4, 97.0, 107.4], "iao_charge": -0.85, "iao_charge_in_the_clean_stack": -0.87}, {"atom": "O76", "bonds_angstrom": {"Al169": 1.685, "Al138": 1.719}, "bond_angles_degrees": [156.1], "iao_charge": -0.92, "iao_charge_in_the_clean_stack": -0.91}, {"atom": "Al139", "bonds_angstrom": {"O235": 1.75, "O174": 1.759, "O185": 1.77, "O112": 1.818}, "bond_angles_degrees": [83.3, 95.2, 99.2, 106.7, 136.3, 146.1], "iao_charge": 1.39, "iao_charge_in_the_clean_stack": 1.33}, {"atom": "O116", "bonds_angstrom": {"Al140": 1.715, "Al152": 1.807, "Al149": 2.042}, "bond_angles_degrees": [89.9, 117.6, 122.6], "iao_charge": -0.9, "iao_charge_in_the_clean_stack": -0.91}], "distances_across_the_defect_angstrom": {"Al138–Al159": 3.2, "Al138–Al169": 3.33, "Al159–Al169": 3.87}, "new_bonds_angstrom": {"O95–Al124": 2.12, "O107–Al148": 2.15, "O115–Al168": 2.08, "O116–Al149": 2.04, "O119–Al149": 1.89, "Al133–O232": 2.12, "Al137–O248": 1.99, "Al138–O224": 1.76, "Al159–O224": 1.85, "Al169–O196": 1.94}, "broken_bonds_angstrom": {"Zr4–O114": 2.9, "O76–Al139": 3.34, "O116–Al123": 2.67, "Al124–O232": 2.64, "Al128–O241": 2.37, "Al137–O224": 3.18, "Al138–O183": 2.73, "Al149–O224": 2.64}, "largest_move_of_a_host_atom_angstrom": {"within 5 Å": 1.34, "beyond": 0.58}, "included_correction_for_periodic_images_eV": 0.28, "near_atoms_angstrom": {"O76": [-0.01, -1.0, 0.85], "Al138": [-0.33, 0.53, 1.56], "O224": [-1.39, 1.39, 0.44], "Al169": [-0.07, -2.2, -0.34], "Al159": [-1.25, 1.33, -1.41], "O208": [-0.43, 0.04, -2.44], "O223": [0.82, 1.97, 1.67], "O78": [2.74, -0.27, -0.51], "O107": [-1.47, -2.06, -1.48], "O196": [1.27, -2.28, -1.75], "O188": [-0.54, 3.0, -1.1], "Al149": [0.5, 3.22, 0.4], "O183": [2.15, -0.08, 2.49], "O95": [-3.05, 0.7, -1.13], "O67": [-1.31, 0.49, 3.04], "Al165": [3.05, -0.8, 1.17], "O116": [1.87, 2.68, -1.02], "Al140": [3.02, 1.43, -0.77], "Al163": [-3.15, 1.87, 0.39], "O218": [0.37, -3.92, -0.14], "O245": [-1.9, 1.95, -3.0], "O235": [0.38, -1.25, 4.09], "O112": [-1.49, -2.55, 3.43], "Al139": [0.29, -2.92, 3.57], "O185": [0.67, -4.09, 2.3], "Al152": [2.49, 4.38, -1.07], "O174": [1.34, -3.65, 4.78], "O53": [1.56, -2.14, -7.13], "O41": [3.71, -0.76, -6.76], "O77": [2.5, 0.09, -8.85], "Zr4": [3.28, -1.74, -8.47], "O54": [3.4, -3.82, -8.19], "O250": [5.33, -2.28, -8.42], "O246": [1.76, -2.73, -9.79], "Zr1": [2.83, -0.88, 10.95], "O114": [4.19, -1.82, -11.22], "Zr21": [-5.04, -0.65, -11.19], "Zr7": [5.03, -3.39, 10.89]}}, "change of HSE06's formation energy in a cell of twice the area, eV": 0.02, "higher_forms_without_the_electronic_search": {"r²SCAN": [{"eV_higher": 0.3, "net_spin_moment_mu_B": 0, "new_bonds_angstrom": {"Zr2–O100": 2.73, "Zr15–O245": 2.53, "Zr40–O111": 2.69, "O50–Al123": 2.06, "O74–Al155": 2.07, "O95–Al124": 1.93, "O107–Al148": 2.2, "O115–Al168": 2.11, "O116–Al159": 1.77, "O119–Al149": 2.03, "Al123–O245": 2.03, "Al138–O224": 1.82, "Al159–O221": 1.78, "Al162–O191": 2.07, "Al169–O196": 1.94}, "broken_bonds_angstrom": {"Zr40–O50": 3.83, "O76–Al139": 3.6, "O95–Al159": 4.06, "O116–Al123": 3.2, "Al137–O224": 2.44, "Al138–O183": 2.93, "Al159–O245": 2.65}}, {"eV_higher": 0.43, "net_spin_moment_mu_B": 0, "new_bonds_angstrom": {"O60–Al151": 2.09, "O115–Al168": 2.1, "Al138–O235": 2.01, "Al169–O185": 1.91}, "broken_bonds_angstrom": {"Al146–O185": 2.99, "Al147–O183": 2.6}}]}}, {"charge": "+1", "formation_energy_eV": {"HSE06": 2.37, "HISS": 2.27, "r²SCAN": 3.36}, "in_HSE06": {"net_spin_moment_mu_B": 1, "atoms": [{"atom": "Al138", "bonds_angstrom": {"O67": 1.764, "O223": 1.851, "O76": 1.895, "O224": 1.899}, "bond_angles_degrees": [82.5, 83.8, 99.8, 109.5, 129.8, 138.9], "iao_charge": 1.16, "iao_charge_in_the_clean_stack": 1.32}, {"atom": "Al159", "bonds_angstrom": {"O208": 1.783, "O76": 1.845, "O95": 1.864, "O107": 1.9}, "bond_angles_degrees": [83.1, 90.6, 91.7, 107.8, 109.8, 142.0], "iao_charge": 1.1, "iao_charge_in_the_clean_stack": 1.3}, {"atom": "Al169", "bonds_angstrom": {"O218": 1.867, "O76": 1.873, "O69": 1.901, "O107": 1.916, "O185": 2.006}, "iao_charge": 1.32, "iao_charge_in_the_clean_stack": 1.37}, {"atom": "Zr11", "bonds_angstrom": {"O79": 2.045, "O105": 2.087, "O49": 2.097, "O61": 2.208, "O236": 2.244, "O92": 2.251}, "iao_charge": 1.76, "iao_charge_in_the_clean_stack": 1.76}, {"atom": "O113", "bonds_angstrom": {"Al121": 1.775, "Al122": 1.991, "Zr18": 2.058}, "bond_angles_degrees": [98.5, 108.1, 129.0], "iao_charge": -0.88, "iao_charge_in_the_clean_stack": -0.84}, {"atom": "O69", "bonds_angstrom": {"Al166": 1.78, "Al130": 1.834, "Al169": 1.901}, "bond_angles_degrees": [117.5, 118.0, 123.0], "iao_charge": -0.88, "iao_charge_in_the_clean_stack": -0.9}, {"atom": "Al157", "bonds_angstrom": {"O73": 1.772, "O243": 1.791, "O188": 1.794, "O186": 1.824}, "bond_angles_degrees": [84.8, 105.9, 106.3, 112.0, 117.5, 128.9], "iao_charge": 1.37, "iao_charge_in_the_clean_stack": 1.39}, {"atom": "O76", "bonds_angstrom": {"Al159": 1.845, "Al169": 1.873, "Al138": 1.895}, "bond_angles_degrees": [89.6, 98.1, 162.9], "iao_charge": -0.88, "iao_charge_in_the_clean_stack": -0.91}], "distances_across_the_defect_angstrom": {"Al138–Al159": 2.64, "Al159–Al169": 2.81, "Al138–Al169": 3.73}, "new_bonds_angstrom": {"Zr15–O245": 2.63, "O69–Al169": 1.9, "O76–Al159": 1.85, "O107–Al159": 1.9, "O113–Al122": 1.99, "O115–Al168": 2.14, "O119–Al149": 1.96, "Al138–O224": 1.9, "Al157–O188": 1.79, "Al169–O185": 2.01}, "broken_bonds_angstrom": {"Zr11–O113": 3.34, "O69–Al157": 3.25, "O76–Al139": 3.28, "Al138–O183": 2.69, "Al146–O185": 2.58, "Al159–O188": 4.08, "Al159–O245": 3.45}, "largest_move_of_a_host_atom_angstrom": {"within 5 Å": 1.54, "beyond": 1.05}, "hirshfeld_spins": {"Al159": 0.3, "Al138": 0.22, "O76": 0.1, "O224": 0.04}, "hyperfine_couplings_MHz": [{"atom": "Al159", "isotope": "Al-27", "isotropic": 376.5, "principal_values": [353.3, 354.6, 421.5]}, {"atom": "Al138", "isotope": "Al-27", "isotropic": 271.3, "principal_values": [255.3, 255.9, 302.6]}, {"atom": "O76", "isotope": "O-17", "isotropic": -159.4, "principal_values": [-185.8, -146.7, -145.6]}, {"atom": "Al169", "isotope": "Al-27", "isotropic": 61.3, "principal_values": [58.7, 59.0, 66.1]}], "localised_orbitals": [{"eV": 3.1, "spin": "up", "filling": 1.0, "share_on_the_near_atoms": 0.92, "largest_shares": {"Al159": 0.29, "Al138": 0.21, "O76": 0.12, "O224": 0.06}}], "included_correction_for_periodic_images_eV": 0.1, "near_atoms_angstrom": {"Al159": [-0.78, -0.51, -0.71], "O76": [-0.34, -1.14, 0.97], "Al138": [-0.3, 0.65, 1.61], "O208": [-0.25, -0.56, -2.41], "O95": [-2.46, 0.31, -0.65], "O78": [2.66, -0.32, -0.69], "O224": [-1.48, 2.09, 1.24], "O107": [-1.57, -2.23, -0.88], "O223": [0.92, 2.01, 1.86], "Al169": [-0.79, -2.94, 0.72], "O183": [2.14, -0.11, 2.43], "Al165": [2.99, -0.76, 1.03], "O67": [-1.29, 0.47, 3.06], "Al149": [0.23, 3.27, 0.76], "Al140": [2.93, 1.4, -0.93], "O116": [1.79, 2.64, -1.37], "Al163": [-3.03, 1.8, 0.35], "O188": [-0.61, 3.56, -0.84], "O218": [0.54, -3.96, -0.1], "O185": [0.15, -3.73, 2.3], "O69": [-2.41, -3.59, 1.48], "O186": [-0.76, 4.72, 1.3], "O73": [-3.3, 3.69, 0.11], "Al157": [-1.85, 4.67, -0.17], "O243": [-2.43, -4.77, -0.82], "Al130": [-3.82, -3.9, 0.36], "Al166": [-2.73, -3.55, 3.23], "O49": [1.26, 2.25, 7.96], "Al122": [4.85, 5.22, 5.55], "Al121": [5.24, 2.66, 7.16], "O105": [2.57, 0.46, 9.38], "O113": [4.77, 4.37, 7.34], "Zr11": [2.82, 2.54, 9.34], "O236": [1.97, 4.55, 8.85], "O61": [4.94, 2.13, 8.88], "Zr18": [-5.31, -5.15, 8.43], "O79": [1.47, 2.94, 10.82], "O92": [4.19, 3.56, 10.79]}}, "higher_forms_without_the_electronic_search": {"r²SCAN": [{"eV_higher": 0.46, "net_spin_moment_mu_B": 1, "new_bonds_angstrom": {"Al138–O224": 1.95}, "broken_bonds_angstrom": {"O76–Al139": 2.93, "Al138–O183": 2.92}}, {"eV_higher": 0.56, "net_spin_moment_mu_B": 1, "new_bonds_angstrom": {"O69–Al169": 1.94, "O113–Al122": 2.0, "O115–Al168": 2.15, "O119–Al149": 1.98, "Al138–O224": 1.87, "Al157–O188": 1.82}, "broken_bonds_angstrom": {"Zr11–O113": 3.32, "O69–Al157": 3.23, "O76–Al139": 3.17, "Al138–O183": 2.89, "Al159–O188": 2.85}}]}}, {"charge": "0", "formation_energy_eV": {"HSE06": 6.69, "HISS": 7.28, "r²SCAN": 6.98}, "in_HSE06": {"net_spin_moment_mu_B": 0, "atoms": [{"atom": "Al138", "bonds_angstrom": {"O67": 1.812, "O76": 1.883, "O183": 1.938, "O223": 1.954}, "bond_angles_degrees": [78.3, 96.0, 98.1, 99.5, 115.9, 165.1], "iao_charge": 1.01, "iao_charge_in_the_clean_stack": 1.32}, {"atom": "Al159", "bonds_angstrom": {"O208": 1.821, "O95": 1.865, "O76": 1.914}, "bond_angles_degrees": [103.1, 108.6, 124.8], "iao_charge": 0.92, "iao_charge_in_the_clean_stack": 1.3}, {"atom": "Al169", "bonds_angstrom": {"O76": 1.783, "O107": 1.803, "O218": 1.813, "O69": 1.886}, "bond_angles_degrees": [90.7, 100.9, 104.6, 112.5, 118.7, 121.6], "iao_charge": 1.33, "iao_charge_in_the_clean_stack": 1.37}, {"atom": "Zr11", "bonds_angstrom": {"O79": 2.054, "O105": 2.088, "O49": 2.097, "O61": 2.214, "O236": 2.231, "O92": 2.236}, "iao_charge": 1.75, "iao_charge_in_the_clean_stack": 1.76}, {"atom": "O113", "bonds_angstrom": {"Al121": 1.779, "Al122": 1.999, "Zr18": 2.045}, "bond_angles_degrees": [98.1, 105.0, 130.9], "iao_charge": -0.88, "iao_charge_in_the_clean_stack": -0.84}, {"atom": "O69", "bonds_angstrom": {"Al166": 1.779, "Al130": 1.85, "Al169": 1.886}, "bond_angles_degrees": [112.8, 116.5, 128.6], "iao_charge": -0.88, "iao_charge_in_the_clean_stack": -0.9}, {"atom": "Al157", "bonds_angstrom": {"O73": 1.776, "O243": 1.792, "O188": 1.808, "O186": 1.817}, "bond_angles_degrees": [84.6, 102.7, 104.7, 114.9, 119.2, 130.4], "iao_charge": 1.36, "iao_charge_in_the_clean_stack": 1.39}, {"atom": "O76", "bonds_angstrom": {"Al169": 1.783, "Al138": 1.883, "Al159": 1.914}, "bond_angles_degrees": [82.2, 109.4, 166.4], "iao_charge": -0.9, "iao_charge_in_the_clean_stack": -0.91}], "distances_across_the_defect_angstrom": {"Al138–Al159": 2.49, "Al159–Al169": 3.02, "Al138–Al169": 3.64}, "new_bonds_angstrom": {"Zr15–O245": 2.5, "O69–Al169": 1.89, "O71–Al121": 2.22, "O76–Al159": 1.91, "O113–Al122": 2.0, "Al157–O188": 1.81}, "broken_bonds_angstrom": {"Zr11–O113": 3.31, "O69–Al157": 3.23, "O76–Al139": 3.33, "Al159–O188": 3.54, "Al159–O245": 3.33}, "largest_move_of_a_host_atom_angstrom": {"within 5 Å": 1.29, "beyond": 1.04}, "localised_orbitals": [{"eV": 2.95, "spin": "both", "filling": 1.0, "share_on_the_near_atoms": 0.92, "largest_shares": {"Al159": 0.3, "Al138": 0.19, "O76": 0.09, "Al149": 0.07}}], "included_correction_for_periodic_images_eV": -0.01, "near_atoms_angstrom": {"Al159": [-0.67, -0.07, -0.62], "O76": [-0.36, -1.21, 0.88], "Al138": [0.09, 0.42, 1.71], "O208": [-0.31, -0.5, -2.35], "O95": [-2.48, 0.38, -0.67], "O78": [2.7, -0.36, -0.69], "O183": [1.88, -0.01, 2.3], "O107": [-1.72, -2.26, -1.01], "Al169": [-0.91, -2.86, 0.48], "Al149": [-0.13, 2.98, 0.8], "O224": [-1.71, 2.27, 1.33], "O223": [0.8, 2.19, 2.13], "Al165": [2.94, -0.8, 1.06], "O67": [-1.19, 0.42, 2.98], "Al140": [2.88, 1.41, -0.9], "O116": [1.8, 2.68, -1.4], "Al163": [-3.14, 1.82, 0.37], "O188": [-0.74, 3.47, -0.88], "O218": [0.44, -3.92, -0.11], "O69": [-2.38, -3.58, 1.42], "O186": [-0.77, 4.69, 1.23], "Al157": [-1.9, 4.67, -0.19], "O73": [-3.4, 3.74, 0.06], "O243": [-2.5, -4.78, -0.86], "Al130": [-3.85, -3.87, 0.34], "Al166": [-2.68, -3.59, 3.18], "O49": [1.29, 2.23, 7.97], "Al122": [4.89, 5.22, 5.57], "Al121": [5.26, 2.66, 7.09], "O105": [2.61, 0.46, 9.37], "O113": [4.8, 4.36, 7.37], "Zr11": [2.85, 2.53, 9.33], "O236": [2.0, 4.53, 8.84], "O61": [4.97, 2.12, 8.83], "Zr18": [-5.28, -5.17, 8.44], "O79": [1.5, 2.94, 10.82], "O92": [4.23, 3.56, 10.77]}}}], "to_add_to_HSE06's_formation_energies_eV": {"with O from amorphous Al₂O₃ that is in equilibrium with the element Al": -5.0}, "agreement_of_the_functionals": {"formation_energies_of_one_sign": "2 of 3"}, "run_times": ["r²SCAN relaxation in our DFT code, 20 runs (249 to 250 atoms): 46 to 2,006 s each on 16 vCPUs (AMD EPYC, Intel Xeon).", "search of the defect's forms with the learned potential PET-MAD, 2 runs (249 atoms): 1,340 to 1,989 s each on 16 vCPUs (AMD EPYC).", "r²SCAN single point with a search for lower states in our DFT code, 4 runs (249 to 250 atoms): 138 to 651 s each on 16 vCPUs (AMD EPYC, Intel Xeon).", "r²SCAN rough single points on the proposed forms in our DFT code, 4 runs (249 atoms): 134 to 153 s each on 16 vCPUs (Intel Xeon).", "relaxations with a learned potential, and not DFT, 6 runs (249 atoms): 12 to 21 s each on one shared H100.", "HSE06 relaxation in our DFT code, 5 runs (249 to 250 atoms): 357 to 1,431 s each on 16 vCPUs (AMD EPYC, Intel Xeon).", "HSE06 single point with a search for lower states in our DFT code (250 atoms): 613 s on 32 vCPUs (AMD EPYC).", "HSE06 single point with a search for lower states in our DFT code, 5 runs (249 atoms): 35 to 67 s each on one H100.", "HISS single point with a search for lower states in our DFT code, 3 runs (249 atoms): 49 to 61 s each on one H100.", "HISS single point with a search for lower states in our DFT code (250 atoms): 638 s on 32 vCPUs (AMD EPYC).", "TASK single point with a search for lower states in our DFT code, 3 runs (249 atoms): 14 to 19 s each on one H100.", "TASK single point with a search for lower states in our DFT code (250 atoms): 159 s on 16 vCPUs (AMD EPYC).", "r²SCAN relaxation in our DFT code (250 atoms): 22 s on one H100.", "HSE06 relaxation in our DFT code, 4 runs (499 to 500 atoms): 23 to 95 s each on one H100."]}